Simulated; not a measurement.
{"material": "Os on O-terminated diamond(001)", "family": "contacts to diamond", "design": {"semiconductor": "diamond", "face": "(001)", "contact": "Os", "termination": "O"}, "name": "Os on O-terminated diamond(001)", "semiconductor": "diamond", "semiconductor_face": "(001)", "contact": "Os", "contact_structure": "hcp", "contact_space_group": "P6_3/mmc", "spin": "none, so any magnetic order is left out", "terminating_element": "O", "segregated_element": null, "method": "Periodic cells of alternating semiconductor and contact, each with two interfaces and its own orientation of the contact, which takes the strain. The learned potential PET-MAD chose each cell's endings and arrangement. Our DFT code then relaxed all but the semiconductor's middle in r²SCAN (PAW, 480 eV). A barrier joins r²SCAN's Fermi level to the bulk's HSE06 band edges through the electrostatic potential in that middle, with spin–orbit coupling in the valence edge. It and the interface energy are means of the cell's two interfaces. The interface energy is against the bulk semiconductor and the strained contact, whose strain energy is the learned potential's, at the chemical potentials given, which are in the middle of any range that is left free, and against the pure element for any added atoms. That with no reservoir has each cell at the potentials that favour it least, of those that the two crystals allow. A relaxation has settled once its forces are under 0.12 eV/Å and the next step promises under 0.03 eV, or once they are under 0.35 eV/Å and two steps have gained under 0.03 eV.", "check_against_measurements": {"summary": "This method failed its comparison with measurements on such contacts. Against published hole barriers of 38 contacts on bare or terminated diamond, it was 0.62 eV off (root mean square), and 0.31 eV too high on average. The difference between two contacts or terminations was 0.66 eV off, which ties with the 0.67 eV of predicting none. Compounds and interface energies are unchecked. That comparison came before terminated faces were made to keep their order, and a rerun of most of those cases was no better. The calculated gap is 5.30 eV, against a measured 5.47 (as quoted by Baumann and Nemanich, Journal of Applied Physics 83, 2072, 1998). So these values are this method's, and aren't known to be a real contact's.", "properties": {}}, "notes": ["every interface is clean and at 0 K; the search lets the outer 3 to 4 Å of each crystal mix, which for a reactive metal can take up most or all of the contact, as that may be only 11 Å thick", "the search is short and can miss the lowest arrangement, and the barriers have no image lowering or band bending", "the k-mesh is shifted to leave out the zone's centre, so states at a band's very edge aren't sampled; a negative barrier means that the Fermi level lies in the band, and its size is rough", "VASP supplied the band edges' small steps from the k-mesh to the true extrema, and the spin–orbit shift", "each face has one terminating atom for each of its outer atoms, and the search favoured arrangements that keep that layer on it under the contact"], "electron_barrier_eV": 3.24, "hole_barrier_eV": 2.06, "hse06_band_gap_eV": 5.3, "interface_energy_J_per_m2": 1.18, "interface_energy_with_no_reservoir_J_per_m2": 1.18, "values_are": "means over the cells", "cells_without_a_result": 0, "barrier_standard_error_eV": 0.37, "barrier_standard_error_is": "from the 0.52 eV by which such a contact's cells usually scatter", "chemical_potentials_against_the_elements_eV": {"C": 0.0, "Os": 0.0}, "cells": [{"contact_face": "(10-11)", "contact_strains_percent": [-0.3, -5.7], "area_angstrom2": 38.0, "formula": "C132O12Os42", "electron_barrier_eV": 3.4, "hole_barrier_eV": 1.9, "interface_energy_J_per_m2": 0.88, "k_mesh": [6, 4, 1], "largest_force_eV_per_angstrom": 0.237, "relaxation_settled": true, "thickest_mixed_layer_angstrom": 0.0, "contact_atoms": 42, "contact_atoms_over_3.6_angstrom_from_the_semiconductors": 30, "structure_from_the_learned_potential": {"lattice_angstrom": [[-5.035, 0.0, 0.0], [-2.518, -7.553, 0.0], [2.594, 0.648, 37.694]], "species": ["Os", "Os", "Os", "Os", "Os", "Os", "Os", "Os", "Os", "Os", "Os", "Os", "O", "O", "O", "O", "O", "O", "C", "C", "C", "C", "C", "C", "C", "C", "C", "C", "C", "C", "C", "C", "C", "C", "C", "C", "C", "C", "C", "C", "C", "C", "C", "C", "C", "C", "C", "C", "C", "C", "C", "C", "C", "C", "C", "C", "C", "C", "C", "C", "C", "C", "C", "C", "C", "C", "C", "C", "C", "C", "C", "C", "C", "C", "C", "C", "C", "C", "C", "C", "C", "C", "C", "C", "C", "C", "C", "C", "C", "C", "C", "C", "C", "C", "C", "C", "C", "C", "C", "C", "C", "C", "C", "C", "C", "C", "C", "C", "C", "C", "C", "C", "C", "C", "C", "C", "C", "C", "C", "C", "C", "C", "C", "C", "C", "C", "C", "C", "C", "C", "C", "C", "C", "C", "C", "C", "C", "C", "C", "C", "C", "C", "C", "C", "C", "C", "C", "C", "C", "C", "O", "O", "O", "O", "O", "O", "Os", "Os", "Os", "Os", "Os", "Os", "Os", "Os", "Os", "Os", "Os", "Os", "Os", "Os", "Os", "Os", "Os", "Os", "Os", "Os", "Os", "Os", "Os", "Os", "Os", "Os", "Os", "Os", "Os", "Os"], "cartesian_positions_angstrom": [[-4.214, -0.691, -14.307], [-2.522, -5.727, -14.301], [-3.383, -3.215, -14.297], [-0.896, -2.556, -14.009], [-1.729, -0.028, -13.977], [-5.082, -5.078, -13.928], [-2.811, -1.694, -12.275], [-2.017, -4.171, -12.261], [-6.153, -6.69, -12.148], [-5.333, -1.053, -11.99], [-3.68, -6.095, -11.921], [-4.586, -3.56, -11.71], [-6.07, -3.732, -10.276], [-6.231, -6.39, -10.179], [-3.626, -6.315, -10.043], [-3.587, -3.688, -10.017], [-5.065, -1.222, -9.679], [-2.524, -1.273, -9.659], [-5.815, -3.776, -8.903], [-5.837, -6.32, -8.907], [-1.269, -1.254, -8.84], [-4.177, -6.295, -8.826], [-3.754, -1.26, -8.832], [-4.183, -3.765, -8.811], [-6.207, -5.04, -8.069], [-1.213, -2.526, -8.026], [-3.722, 0.002, -8.008], [-3.856, -5.032, -7.993], [-1.296, 0.004, -7.989], [-3.82, -2.519, -7.983], [-2.51, -5.041, -7.206], [-2.509, -7.529, -7.152], [-2.512, -2.551, -7.151], [-5.038, -2.467, -7.073], [-2.513, -0.038, -7.069], [-5.044, -5.038, -7.053], [-2.512, -6.291, -6.263], [-2.511, -3.791, -6.265], [-5.036, -1.235, -6.205], [-2.513, -1.279, -6.214], [-5.043, -6.306, -6.198], [-5.044, -3.761, -6.207], [-3.772, -6.289, -5.344], [-3.773, -3.782, -5.35], [-1.265, -3.776, -5.342], [-6.303, -6.292, -5.336], [-3.774, -1.266, -5.326], [-1.259, -1.256, -5.322], [-3.774, -2.527, -4.448], [-3.772, -5.034, -4.452], [-6.299, -5.033, -4.45], [-3.774, -7.546, -4.446], [-1.26, -2.521, -4.444], [-3.779, -0.0, -4.448], [-5.036, -5.036, -3.561], [-5.036, -2.518, -3.561], [-2.518, -5.036, -3.561], [-2.518, -2.518, -3.561], [-2.518, 0.0, -3.561], [0.0, 0.0, -3.561], [-5.036, -3.777, -2.67], [-5.036, -1.259, -2.67], [-2.518, -3.777, -2.67], [-2.518, -1.259, -2.67], [-5.036, -6.294, -2.67], [-2.518, -6.294, -2.67], [-3.777, -6.294, -1.78], [-3.777, -3.777, -1.78], [-6.294, -6.294, -1.78], [-6.294, -3.777, -1.78], [-1.259, -1.259, -1.78], [-3.777, -1.259, -1.78], [-3.777, -5.036, -0.89], [-3.777, -2.518, -0.89], [-6.294, -5.036, -0.89], [-1.259, -2.518, -0.89], [-1.259, 0.0, -0.89], [-3.777, 0.0, -0.89], [-2.518, -7.553, 0.0], [-2.518, -5.036, 0.0], [-5.036, -7.553, 0.0], [-5.036, -5.036, 0.0], [-5.036, -2.518, 0.0], [-2.518, -2.518, 0.0], [-2.518, -6.294, 0.89], [-2.518, -3.777, 0.89], [-5.036, -6.294, 0.89], [-5.036, -3.777, 0.89], [-5.036, -1.259, 0.89], [-2.518, -1.259, 0.89], [-3.777, -1.259, 1.78], [-6.294, -6.294, 1.78], [-1.259, -1.259, 1.78], [-3.777, -6.294, 1.78], [-3.777, -3.777, 1.78], [-1.259, -3.777, 1.78], [-6.294, -7.553, 2.67], [-6.294, -5.036, 2.67], [-3.777, -7.553, 2.67], [-3.777, -5.036, 2.67], [-3.777, -2.518, 2.67], [-1.259, -2.518, 2.67], [-2.518, -2.518, 3.561], [-5.036, -7.553, 3.561], [-5.036, -2.518, 3.561], [-2.518, -7.553, 3.561], [-2.518, -5.036, 3.561], [-5.036, -5.036, 3.561], [-2.516, -3.777, 4.448], [-5.034, -6.29, 4.45], [-5.037, -1.262, 4.452], [-2.517, -1.258, 4.447], [-2.521, -6.297, 4.449], [-5.037, -3.778, 4.453], [-1.262, -1.258, 5.341], [-6.297, -6.291, 5.336], [-3.772, -3.775, 5.335], [-1.264, -3.777, 5.343], [-3.777, -6.287, 5.341], [-3.774, -1.258, 5.336], [-1.263, 0.002, 6.222], [-6.296, -7.548, 6.221], [-3.77, -5.028, 6.23], [-3.769, -2.518, 6.227], [-1.267, -2.52, 6.232], [-6.304, -5.034, 6.234], [-5.03, -2.512, 7.084], [-5.031, -5.037, 7.088], [-2.522, -7.524, 7.106], [-2.52, -0.02, 7.104], [-2.527, -5.016, 7.154], [-2.523, -2.527, 7.15], [-5.025, -3.772, 7.95], [-5.039, -1.222, 7.949], [-5.034, -6.33, 7.955], [-2.528, -6.253, 8.039], [-2.526, -1.289, 8.035], [-2.526, -3.771, 8.102], [-6.252, -6.291, 8.866], [-1.22, -1.256, 8.872], [-6.214, -3.775, 8.884], [-3.828, -1.254, 8.893], [-3.826, -6.284, 8.915], [-3.865, -3.766, 8.964], [-5.886, -5.046, 9.696], [-6.327, -7.546, 9.722], [-0.859, -2.512, 9.713], [-1.248, -0.002, 9.732], [-4.257, -5.032, 9.794], [-4.237, -2.484, 9.792], [-7.536, -7.524, 10.553], [-2.472, -0.041, 10.569], [-6.477, -5.118, 10.906], [-1.417, -2.496, 10.929], [-3.84, -2.408, 11.065], [-4.002, -5.068, 11.166], [-5.484, -5.232, 12.599], [-1.355, -2.692, 12.811], [-2.223, -0.182, 12.882], [-3.919, -2.102, 13.031], [-3.012, -4.616, 13.155], [-7.26, -7.097, 13.167], [-4.989, -3.708, 14.822], [-0.792, -1.203, 14.871], [-4.142, -6.23, 14.9], [-6.689, -5.573, 15.19], [-2.513, -3.06, 15.192], [-3.343, -0.543, 15.199], [-4.343, -2.171, 16.997], [-2.664, -7.197, 17.002], [-3.499, -4.686, 17.005], [-1.861, -1.512, 17.348], [-5.219, -6.548, 17.352], [-6.055, -4.028, 17.338], [-2.877, -3.14, 19.121], [-3.72, -0.624, 19.119], [-2.042, -5.655, 19.116], [-5.438, -2.484, 19.469], [-3.76, -7.515, 19.467], [-4.603, -4.999, 19.464], [-1.424, -4.111, 21.246], [-2.261, -1.591, 21.232], [-5.618, -6.626, 21.238], [-3.98, -3.453, 21.58], [-4.816, -0.942, 21.584], [-3.136, -5.968, 21.588]]}, "structure_relaxed_in_r2scan": {"lattice_angstrom": [[-5.035, 0.0, 0.0], [-2.518, -7.553, 0.0], [2.618, 0.561, 37.668]], "species": ["Os", "Os", "Os", "Os", "Os", "Os", "Os", "Os", "Os", "Os", "Os", "Os", "O", "O", "O", "O", "O", "O", "C", "C", "C", "C", "C", "C", "C", "C", "C", "C", "C", "C", "C", "C", "C", "C", "C", "C", "C", "C", "C", "C", "C", "C", "C", "C", "C", "C", "C", "C", "C", "C", "C", "C", "C", "C", "C", "C", "C", "C", "C", "C", "C", "C", "C", "C", "C", "C", "C", "C", "C", "C", "C", "C", "C", "C", "C", "C", "C", "C", "C", "C", "C", "C", "C", "C", "C", "C", "C", "C", "C", "C", "C", "C", "C", "C", "C", "C", "C", "C", "C", "C", "C", "C", "C", "C", "C", "C", "C", "C", "C", "C", "C", "C", "C", "C", "C", "C", "C", "C", "C", "C", "C", "C", "C", "C", "C", "C", "C", "C", "C", "C", "C", "C", "C", "C", "C", "C", "C", "C", "C", "C", "C", "C", "C", "C", "C", "C", "C", "C", "C", "C", "O", "O", "O", "O", "O", "O", "Os", "Os", "Os", "Os", "Os", "Os", "Os", "Os", "Os", "Os", "Os", "Os", "Os", "Os", "Os", "Os", "Os", "Os", "Os", "Os", "Os", "Os", "Os", "Os", "Os", "Os", "Os", "Os", "Os", "Os"], "cartesian_positions_angstrom": [[-4.172, -0.669, -14.287], [-2.489, -5.698, -14.313], [-3.339, -3.182, -14.293], [-0.867, -2.527, -13.985], [-1.692, 0.006, -13.95], [-5.037, -5.066, -13.911], [-2.757, -1.65, -12.251], [-1.946, -4.126, -12.263], [-6.084, -6.638, -12.147], [-5.268, -1.032, -11.992], [-3.606, -6.091, -11.942], [-4.511, -3.546, -11.706], [-6.047, -3.73, -10.29], [-6.229, -6.407, -10.18], [-3.603, -6.306, -10.039], [-3.567, -3.697, -10.012], [-5.066, -1.21, -9.694], [-2.53, -1.288, -9.679], [-5.81, -3.776, -8.921], [-5.833, -6.318, -8.916], [-1.265, -1.254, -8.85], [-4.166, -6.294, -8.841], [-3.757, -1.259, -8.843], [-4.173, -3.764, -8.815], [-6.21, -5.038, -8.083], [-1.219, -2.528, -8.039], [-3.729, 0.005, -8.02], [-3.849, -5.033, -8.003], [-1.301, 0.003, -7.998], [-3.823, -2.517, -7.987], [-2.512, -5.037, -7.215], [-2.514, -7.53, -7.156], [-2.515, -2.544, -7.154], [-5.044, -2.476, -7.076], [-2.519, -0.039, -7.074], [-5.042, -5.037, -7.064], [-2.514, -6.286, -6.271], [-2.512, -3.789, -6.271], [-5.04, -1.238, -6.217], [-2.518, -1.279, -6.217], [-5.044, -6.303, -6.206], [-5.046, -3.769, -6.207], [-3.774, -6.292, -5.347], [-3.772, -3.781, -5.35], [-1.267, -3.778, -5.341], [-6.304, -6.295, -5.344], [-3.779, -1.263, -5.331], [-1.262, -1.259, -5.331], [-3.775, -2.524, -4.451], [-3.772, -5.036, -4.454], [-6.299, -5.037, -4.451], [-3.774, -7.552, -4.45], [-1.261, -2.52, -4.448], [-3.779, 0.001, -4.449], [-5.036, -5.036, -3.561], [-5.036, -2.518, -3.561], [-2.518, -5.036, -3.561], [-2.518, -2.518, -3.561], [-2.518, 0.0, -3.561], [0.0, 0.0, -3.561], [-5.036, -3.777, -2.67], [-5.036, -1.259, -2.67], [-2.518, -3.777, -2.67], [-2.518, -1.259, -2.67], [-5.036, -6.294, -2.67], [-2.518, -6.294, -2.67], [-3.777, -6.294, -1.78], [-3.777, -3.777, -1.78], [-6.294, -6.294, -1.78], [-6.294, -3.777, -1.78], [-1.259, -1.259, -1.78], [-3.777, -1.259, -1.78], [-3.777, -5.036, -0.89], [-3.777, -2.518, -0.89], [-6.294, -5.036, -0.89], [-1.259, -2.518, -0.89], [-1.259, 0.0, -0.89], [-3.777, 0.0, -0.89], [-2.518, -7.553, 0.0], [-2.518, -5.036, 0.0], [-5.036, -7.553, 0.0], [-5.036, -5.036, 0.0], [-5.036, -2.518, 0.0], [-2.518, -2.518, 0.0], [-2.518, -6.294, 0.89], [-2.518, -3.777, 0.89], [-5.036, -6.294, 0.89], [-5.036, -3.777, 0.89], [-5.036, -1.259, 0.89], [-2.518, -1.259, 0.89], [-3.777, -1.259, 1.78], [-6.294, -6.294, 1.78], [-1.259, -1.259, 1.78], [-3.777, -6.294, 1.78], [-3.777, -3.777, 1.78], [-1.259, -3.777, 1.78], [-6.294, -7.553, 2.67], [-6.294, -5.036, 2.67], [-3.777, -7.553, 2.67], [-3.777, -5.036, 2.67], [-3.777, -2.518, 2.67], [-1.259, -2.518, 2.67], [-2.518, -2.518, 3.561], [-5.036, -7.553, 3.561], [-5.036, -2.518, 3.561], [-2.518, -7.553, 3.561], [-2.518, -5.036, 3.561], [-5.036, -5.036, 3.561], [-2.52, -3.777, 4.451], [-5.034, -6.29, 4.45], [-5.036, -1.263, 4.451], [-2.52, -1.257, 4.45], [-2.516, -6.296, 4.449], [-5.038, -3.777, 4.455], [-1.263, -1.26, 5.34], [-6.295, -6.29, 5.34], [-3.773, -3.777, 5.343], [-1.267, -3.774, 5.346], [-3.773, -6.295, 5.337], [-3.776, -1.258, 5.341], [-1.258, -0.001, 6.224], [-6.294, -7.548, 6.224], [-3.771, -5.037, 6.231], [-3.771, -2.518, 6.232], [-1.265, -2.518, 6.238], [-6.299, -5.032, 6.237], [-5.03, -2.512, 7.096], [-5.028, -5.044, 7.097], [-2.52, -7.533, 7.111], [-2.515, -0.022, 7.111], [-2.524, -5.02, 7.156], [-2.525, -2.532, 7.159], [-5.027, -3.776, 7.955], [-5.036, -1.223, 7.964], [-5.028, -6.335, 7.968], [-2.52, -6.262, 8.041], [-2.527, -1.288, 8.044], [-2.526, -3.778, 8.108], [-6.25, -6.295, 8.877], [-1.222, -1.264, 8.883], [-6.222, -3.778, 8.892], [-3.827, -1.256, 8.911], [-3.814, -6.291, 8.926], [-3.863, -3.774, 8.978], [-5.898, -5.047, 9.703], [-6.314, -7.548, 9.739], [-0.87, -2.517, 9.73], [-1.251, -0.01, 9.74], [-4.261, -5.042, 9.806], [-4.239, -2.489, 9.804], [-7.544, -7.519, 10.573], [-2.488, -0.054, 10.584], [-6.504, -5.116, 10.9], [-1.434, -2.505, 10.927], [-3.842, -2.402, 11.067], [-4.024, -5.085, 11.176], [-5.561, -5.264, 12.594], [-1.43, -2.719, 12.83], [-2.286, -0.225, 12.881], [-3.988, -2.172, 13.035], [-3.09, -4.684, 13.15], [-7.315, -7.16, 13.14], [-5.034, -3.743, 14.8], [-0.826, -1.262, 14.838], [-4.169, -6.282, 14.873], [-6.733, -5.627, 15.181], [-2.546, -3.111, 15.201], [-3.382, -0.587, 15.176], [-4.351, -2.218, 16.988], [-2.671, -7.244, 17.0], [-3.508, -4.739, 17.008], [-1.858, -1.571, 17.326], [-5.214, -6.609, 17.328], [-6.052, -4.089, 17.317], [-2.866, -3.192, 19.098], [-3.707, -0.671, 19.103], [-2.028, -5.708, 19.102], [-5.425, -2.54, 19.455], [-3.746, -7.577, 19.453], [-4.587, -5.056, 19.458], [-1.401, -4.159, 21.239], [-2.239, -1.639, 21.228], [-5.595, -6.677, 21.23], [-3.945, -3.509, 21.548], [-4.782, -1.004, 21.557], [-3.102, -6.03, 21.568]]}}, {"contact_face": "(10-11)", "contact_strains_percent": [-0.7, -5.3], "area_angstrom2": 50.7, "formula": "C136O16Os56", "electron_barrier_eV": 3.08, "hole_barrier_eV": 2.22, "interface_energy_J_per_m2": 1.49, "k_mesh": [6, 4, 1], "largest_force_eV_per_angstrom": 0.305, "relaxation_settled": true, "thickest_mixed_layer_angstrom": 0.0, "contact_atoms": 56, "contact_atoms_over_3.6_angstrom_from_the_semiconductors": 41, "structure_from_the_learned_potential": {"lattice_angstrom": [[-5.035, 0.0, 0.0], [-2.518, -10.071, 0.0], [0.649, 3.386, 33.267]], "species": ["Os", "Os", "Os", "Os", "Os", "Os", "Os", "Os", "Os", "Os", "Os", "Os", "Os", "Os", "Os", "Os", "O", "O", "O", "O", "O", "O", "O", "O", "C", "C", "C", "C", "C", "C", "C", "C", "C", "C", "C", "C", "C", "C", "C", "C", "C", "C", "C", "C", "C", "C", "C", "C", "C", "C", "C", "C", "C", "C", "C", "C", "C", "C", "C", "C", "C", "C", "C", "C", "C", "C", "C", "C", "C", "C", "C", "C", "C", "C", "C", "C", "C", "C", "C", "C", "C", "C", "C", "C", "C", "C", "C", "C", "C", "C", "C", "C", "C", "C", "C", "C", "C", "C", "C", "C", "C", "C", "C", "C", "C", "C", "C", "C", "C", "C", "C", "C", "C", "C", "C", "C", "C", "C", "C", "C", "C", "C", "C", "C", "C", "C", "C", "C", "C", "C", "C", "C", "C", "C", "C", "C", "C", "C", "C", "C", "C", "C", "C", "C", "C", "C", "C", "C", "C", "C", "C", "C", "C", "C", "C", "C", "C", "C", "C", "C", "O", "O", "O", "O", "O", "O", "O", "O", "Os", "Os", "Os", "Os", "Os", "Os", "Os", "Os", "Os", "Os", "Os", "Os", "Os", "Os", "Os", "Os", "Os", "Os", "Os", "Os", "Os", "Os", "Os", "Os", "Os", "Os", "Os", "Os", "Os", "Os", "Os", "Os", "Os", "Os", "Os", "Os", "Os", "Os", "Os", "Os"], "cartesian_positions_angstrom": [[-1.96, -2.035, -12.593], [-1.295, -4.56, -12.586], [-5.697, -7.062, -12.578], [-5.064, -9.587, -12.581], [-4.448, -1.341, -12.284], [-2.528, -8.903, -12.279], [-3.811, -3.885, -12.264], [-3.171, -6.377, -12.243], [-5.675, -3.019, -10.58], [-1.221, -0.511, -10.564], [-4.338, -8.077, -10.556], [-4.974, -5.522, -10.417], [-6.819, -7.405, -10.266], [-3.148, -2.353, -10.268], [-2.475, -4.864, -10.185], [-6.245, -9.92, -9.957], [-4.986, -5.022, -8.418], [-5.0, -0.017, -8.4], [-5.024, -10.001, -8.352], [-2.382, -5.024, -8.29], [-3.681, -2.517, -7.939], [-6.358, -7.515, -7.904], [-3.803, -7.575, -7.902], [-1.206, -2.506, -7.87], [-4.595, -5.054, -7.14], [-7.116, -10.069, -7.091], [-5.044, -2.52, -7.071], [-2.513, -2.519, -7.067], [-2.54, -7.55, -7.068], [-5.009, -7.554, -7.071], [-5.469, -10.061, -7.073], [-2.916, -5.037, -7.067], [-4.979, -3.79, -6.254], [-5.002, -6.294, -6.243], [-4.984, -1.254, -6.242], [-2.486, -8.814, -6.234], [-2.547, -1.25, -6.234], [-5.088, -8.808, -6.227], [-2.548, -3.782, -6.221], [-2.561, -6.293, -6.216], [-1.25, -3.798, -5.382], [-1.253, -1.232, -5.38], [-6.294, -6.26, -5.368], [-3.782, -8.845, -5.375], [-3.774, -3.754, -5.306], [-6.3, -8.779, -5.3], [-3.77, -1.284, -5.304], [-3.783, -6.324, -5.303], [-1.254, -2.516, -4.478], [-1.257, -5.025, -4.464], [-1.258, -0.004, -4.465], [-6.296, -7.535, -4.445], [-3.78, -7.573, -4.448], [-6.294, -10.069, -4.434], [-3.777, -5.037, -4.436], [-3.777, -2.52, -4.423], [-5.036, -10.071, -3.561], [-5.036, -7.553, -3.561], [-5.036, -5.036, -3.561], [-2.518, -10.071, -3.561], [-2.518, -7.553, -3.561], [-2.518, -5.036, -3.561], [-2.518, -2.518, -3.561], [-5.036, -2.518, -3.561], [-5.036, -8.812, -2.67], [-5.036, -6.294, -2.67], [-5.036, -3.777, -2.67], [-2.518, -8.812, -2.67], [-2.518, -6.294, -2.67], [-2.518, -3.777, -2.67], [-2.518, -1.259, -2.67], [-5.036, -1.259, -2.67], [-1.259, -1.259, -1.78], [-3.777, -8.812, -1.78], [-3.777, -6.294, -1.78], [-3.777, -1.259, -1.78], [-6.294, -8.812, -1.78], [-6.294, -6.294, -1.78], [-1.259, -3.777, -1.78], [-3.777, -3.777, -1.78], [-3.777, -10.071, -0.89], [-3.777, -7.553, -0.89], [-3.777, -5.036, -0.89], [-3.777, 0.0, -0.89], [-6.294, -7.553, -0.89], [-6.294, -5.036, -0.89], [-1.259, -2.518, -0.89], [-3.777, -2.518, -0.89], [-5.036, -2.518, 0.0], [-2.518, -10.071, 0.0], [-2.518, -7.553, 0.0], [-2.518, -2.518, 0.0], [-5.036, -10.071, 0.0], [-5.036, -7.553, 0.0], [-5.036, -5.036, 0.0], [-2.518, -5.036, 0.0], [-5.036, -1.259, 0.89], [-2.518, -8.812, 0.89], [-2.518, -6.294, 0.89], [-2.518, -1.259, 0.89], [-5.036, -8.812, 0.89], [-5.036, -6.294, 0.89], [-5.036, -3.777, 0.89], [-2.518, -3.777, 0.89], [-3.777, -3.777, 1.78], [-3.777, -1.259, 1.78], [-6.294, -8.812, 1.78], [-1.259, -3.777, 1.78], [-1.259, -1.259, 1.78], [-3.777, -8.812, 1.78], [-3.777, -6.294, 1.78], [-6.294, -6.294, 1.78], [-3.777, -2.518, 2.67], [-6.294, -10.071, 2.67], [-6.294, -7.553, 2.67], [-1.259, -2.518, 2.67], [-3.777, -10.071, 2.67], [-3.777, -7.553, 2.67], [-3.777, -5.036, 2.67], [-1.259, -5.036, 2.67], [-2.518, -5.036, 3.561], [-2.518, -2.518, 3.561], [-5.036, -10.071, 3.561], [-5.036, -5.036, 3.561], [-5.036, -2.518, 3.561], [-2.518, -10.071, 3.561], [-2.518, -7.553, 3.561], [-5.036, -7.553, 3.561], [-2.517, -1.253, 4.393], [-5.036, -1.249, 4.404], [-5.037, -3.775, 4.444], [-2.519, -3.776, 4.452], [-2.517, -8.826, 4.464], [-5.036, -8.83, 4.478], [-2.517, -6.296, 4.485], [-5.035, -6.291, 4.488], [-3.75, -1.247, 5.252], [-1.285, -1.25, 5.253], [-1.253, -3.766, 5.337], [-3.788, -3.763, 5.336], [-6.315, -8.844, 5.375], [-3.751, -8.846, 5.376], [-6.297, -6.292, 5.396], [-3.772, -6.294, 5.4], [-3.796, -2.471, 6.156], [-1.248, -2.477, 6.159], [-1.247, -0.081, 6.224], [-3.78, -0.082, 6.234], [-3.781, -4.993, 6.279], [-1.274, -5.002, 6.279], [-6.285, -7.586, 6.287], [-3.76, -7.588, 6.294], [-5.039, -2.094, 6.846], [-2.524, -2.447, 7.011], [-2.504, -0.072, 7.057], [-5.031, -0.6, 7.096], [-5.051, -4.887, 7.1], [-2.494, -7.671, 7.15], [-5.024, -7.651, 7.17], [-2.534, -4.871, 7.202], [-2.51, -1.278, 7.85], [-2.529, -3.534, 7.848], [-5.019, -8.989, 7.907], [-5.046, -6.661, 8.061], [-5.026, -4.159, 8.112], [-2.542, -5.737, 8.194], [-2.497, -8.179, 8.264], [-5.036, -0.443, 8.506], [-1.264, -1.299, 10.02], [-5.619, -3.858, 10.105], [-5.066, -6.425, 10.139], [-4.519, -8.909, 10.211], [-2.54, -5.662, 10.348], [-7.017, -8.2, 10.441], [-3.096, -3.135, 10.463], [-3.822, -0.66, 10.453], [-4.356, -4.849, 12.157], [-5.009, -2.321, 12.16], [-3.753, -7.349, 12.188], [-3.13, -9.881, 12.186], [-6.26, -6.674, 12.471], [-1.82, -4.163, 12.473], [-2.478, -1.643, 12.495], [-5.634, -9.198, 12.503], [-2.336, -8.326, 14.305], [-2.957, -5.804, 14.304], [-4.221, -0.772, 14.315], [-3.586, -3.287, 14.292], [-4.844, -7.645, 14.64], [-5.464, -5.128, 14.631], [-1.693, -0.092, 14.646], [-1.059, -2.612, 14.636], [-5.974, -9.296, 16.42], [-6.601, -6.775, 16.416], [-2.823, -1.744, 16.417], [-2.192, -4.26, 16.415], [-3.448, -8.62, 16.756], [-4.076, -6.1, 16.752], [-5.335, -1.069, 16.761], [-4.704, -3.584, 16.753], [-2.059, -0.2, 18.538], [-5.212, -7.749, 18.527], [-1.428, -2.716, 18.54], [-5.832, -5.231, 18.53], [-7.084, -9.586, 18.874], [-2.683, -7.071, 18.864], [-3.937, -2.039, 18.868], [-3.304, -4.558, 18.878]]}, "structure_relaxed_in_r2scan": {"lattice_angstrom": [[-5.035, 0.0, 0.0], [-2.518, -10.071, 0.0], [0.683, 3.355, 33.217]], "species": ["Os", "Os", "Os", "Os", "Os", "Os", "Os", "Os", "Os", "Os", "Os", "Os", "Os", "Os", "Os", "Os", "O", "O", "O", "O", "O", "O", "O", "O", "C", "C", "C", "C", "C", "C", "C", "C", "C", "C", "C", "C", "C", "C", "C", "C", "C", "C", "C", "C", "C", "C", "C", "C", "C", "C", "C", "C", "C", "C", "C", "C", "C", "C", "C", "C", "C", "C", "C", "C", "C", "C", "C", "C", "C", "C", "C", "C", "C", "C", "C", "C", "C", "C", "C", "C", "C", "C", "C", "C", "C", "C", "C", "C", "C", "C", "C", "C", "C", "C", "C", "C", "C", "C", "C", "C", "C", "C", "C", "C", "C", "C", "C", "C", "C", "C", "C", "C", "C", "C", "C", "C", "C", "C", "C", "C", "C", "C", "C", "C", "C", "C", "C", "C", "C", "C", "C", "C", "C", "C", "C", "C", "C", "C", "C", "C", "C", "C", "C", "C", "C", "C", "C", "C", "C", "C", "C", "C", "C", "C", "C", "C", "C", "C", "C", "C", "O", "O", "O", "O", "O", "O", "O", "O", "Os", "Os", "Os", "Os", "Os", "Os", "Os", "Os", "Os", "Os", "Os", "Os", "Os", "Os", "Os", "Os", "Os", "Os", "Os", "Os", "Os", "Os", "Os", "Os", "Os", "Os", "Os", "Os", "Os", "Os", "Os", "Os", "Os", "Os", "Os", "Os", "Os", "Os", "Os", "Os"], "cartesian_positions_angstrom": [[-1.958, -2.017, -12.577], [-1.303, -4.547, -12.602], [-5.705, -7.059, -12.581], [-5.069, -9.575, -12.591], [-4.449, -1.335, -12.286], [-2.546, -8.886, -12.266], [-3.821, -3.88, -12.236], [-3.175, -6.357, -12.244], [-5.641, -2.994, -10.583], [-1.174, -0.482, -10.562], [-4.322, -8.052, -10.563], [-4.955, -5.506, -10.44], [-6.803, -7.385, -10.296], [-3.118, -2.331, -10.297], [-2.453, -4.85, -10.22], [-6.19, -9.894, -9.962], [-5.003, -5.038, -8.408], [-4.975, 0.003, -8.416], [-5.012, -10.05, -8.341], [-2.387, -5.013, -8.295], [-3.69, -2.506, -7.952], [-6.362, -7.519, -7.924], [-3.814, -7.601, -7.9], [-1.209, -2.517, -7.868], [-4.604, -5.048, -7.152], [-7.113, -10.067, -7.11], [-5.032, -2.517, -7.077], [-2.514, -2.516, -7.069], [-2.533, -7.548, -7.073], [-5.025, -7.556, -7.078], [-5.469, -10.065, -7.078], [-2.911, -5.03, -7.09], [-4.978, -3.784, -6.258], [-5.006, -6.294, -6.253], [-4.982, -1.249, -6.252], [-2.489, -8.816, -6.243], [-2.549, -1.248, -6.234], [-5.091, -8.814, -6.233], [-2.544, -3.782, -6.227], [-2.566, -6.286, -6.23], [-1.246, -3.8, -5.381], [-1.252, -1.234, -5.384], [-6.298, -6.262, -5.375], [-3.785, -8.844, -5.376], [-3.771, -3.749, -5.302], [-6.303, -8.778, -5.301], [-3.774, -1.286, -5.303], [-3.785, -6.326, -5.307], [-1.254, -2.516, -4.483], [-1.256, -5.029, -4.466], [-1.259, -0.004, -4.468], [-6.297, -7.53, -4.449], [-3.778, -7.575, -4.45], [-6.294, -10.07, -4.438], [-3.779, -5.038, -4.44], [-3.778, -2.515, -4.42], [-5.036, -10.071, -3.561], [-5.036, -7.553, -3.561], [-5.036, -5.036, -3.561], [-2.518, -10.071, -3.561], [-2.518, -7.553, -3.561], [-2.518, -5.036, -3.561], [-2.518, -2.518, -3.561], [-5.036, -2.518, -3.561], [-5.036, -8.812, -2.67], [-5.036, -6.294, -2.67], [-5.036, -3.777, -2.67], [-2.518, -8.812, -2.67], [-2.518, -6.294, -2.67], [-2.518, -3.777, -2.67], [-2.518, -1.259, -2.67], [-5.036, -1.259, -2.67], [-1.259, -1.259, -1.78], [-3.777, -8.812, -1.78], [-3.777, -6.294, -1.78], [-3.777, -1.259, -1.78], [-6.294, -8.812, -1.78], [-6.294, -6.294, -1.78], [-1.259, -3.777, -1.78], [-3.777, -3.777, -1.78], [-3.777, -10.071, -0.89], [-3.777, -7.553, -0.89], [-3.777, -5.036, -0.89], [-3.777, 0.0, -0.89], [-6.294, -7.553, -0.89], [-6.294, -5.036, -0.89], [-1.259, -2.518, -0.89], [-3.777, -2.518, -0.89], [-5.036, -2.518, 0.0], [-2.518, -10.071, 0.0], [-2.518, -7.553, 0.0], [-2.518, -2.518, 0.0], [-5.036, -10.071, 0.0], [-5.036, -7.553, 0.0], [-5.036, -5.036, 0.0], [-2.518, -5.036, 0.0], [-5.036, -1.259, 0.89], [-2.518, -8.812, 0.89], [-2.518, -6.294, 0.89], [-2.518, -1.259, 0.89], [-5.036, -8.812, 0.89], [-5.036, -6.294, 0.89], [-5.036, -3.777, 0.89], [-2.518, -3.777, 0.89], [-3.777, -3.777, 1.78], [-3.777, -1.259, 1.78], [-6.294, -8.812, 1.78], [-1.259, -3.777, 1.78], [-1.259, -1.259, 1.78], [-3.777, -8.812, 1.78], [-3.777, -6.294, 1.78], [-6.294, -6.294, 1.78], [-3.777, -2.518, 2.67], [-6.294, -10.071, 2.67], [-6.294, -7.553, 2.67], [-1.259, -2.518, 2.67], [-3.777, -10.071, 2.67], [-3.777, -7.553, 2.67], [-3.777, -5.036, 2.67], [-1.259, -5.036, 2.67], [-2.518, -5.036, 3.561], [-2.518, -2.518, 3.561], [-5.036, -10.071, 3.561], [-5.036, -5.036, 3.561], [-5.036, -2.518, 3.561], [-2.518, -10.071, 3.561], [-2.518, -7.553, 3.561], [-5.036, -7.553, 3.561], [-2.513, -1.251, 4.397], [-5.03, -1.255, 4.418], [-5.035, -3.773, 4.453], [-2.519, -3.772, 4.459], [-2.514, -8.82, 4.461], [-5.031, -8.826, 4.473], [-2.516, -6.296, 4.486], [-5.037, -6.294, 4.491], [-3.745, -1.26, 5.267], [-1.282, -1.257, 5.26], [-1.252, -3.76, 5.342], [-3.788, -3.759, 5.345], [-6.31, -8.846, 5.366], [-3.75, -8.843, 5.366], [-6.301, -6.295, 5.405], [-3.772, -6.296, 5.402], [-3.795, -2.464, 6.184], [-1.239, -2.463, 6.171], [-1.238, -0.079, 6.225], [-3.772, -0.082, 6.232], [-3.787, -4.993, 6.281], [-1.267, -4.995, 6.288], [-6.287, -7.599, 6.285], [-3.762, -7.596, 6.29], [-5.044, -2.11, 6.959], [-2.516, -2.468, 7.012], [-2.497, -0.07, 7.054], [-5.016, -0.583, 7.103], [-5.049, -4.906, 7.107], [-2.499, -7.671, 7.142], [-5.025, -7.672, 7.173], [-2.538, -4.869, 7.211], [-2.494, -1.279, 7.861], [-2.54, -3.537, 7.866], [-5.014, -9.016, 7.899], [-5.029, -6.722, 8.085], [-5.011, -4.3, 8.177], [-2.546, -5.714, 8.214], [-2.499, -8.111, 8.278], [-5.014, -0.304, 8.473], [-1.308, -1.328, 9.77], [-5.648, -3.889, 10.092], [-5.095, -6.474, 10.126], [-4.554, -8.968, 10.205], [-2.563, -5.694, 10.325], [-7.05, -8.246, 10.416], [-3.101, -3.157, 10.4], [-3.893, -0.713, 10.393], [-4.365, -4.889, 12.094], [-4.984, -2.354, 12.084], [-3.741, -7.375, 12.111], [-3.132, -9.898, 12.146], [-6.267, -6.706, 12.437], [-1.816, -4.175, 12.417], [-2.484, -1.677, 12.443], [-5.639, -9.242, 12.47], [-2.334, -8.356, 14.261], [-2.951, -5.826, 14.272], [-4.209, -0.8, 14.28], [-3.584, -3.311, 14.233], [-4.84, -7.671, 14.587], [-5.452, -5.154, 14.58], [-1.682, -0.121, 14.601], [-1.058, -2.638, 14.575], [-5.959, -9.321, 16.366], [-6.589, -6.797, 16.364], [-2.809, -1.769, 16.366], [-2.178, -4.28, 16.351], [-3.434, -8.64, 16.711], [-4.06, -6.122, 16.708], [-5.316, -1.09, 16.716], [-4.693, -3.609, 16.708], [-2.04, -0.22, 18.489], [-5.196, -7.772, 18.484], [-1.414, -2.736, 18.488], [-5.813, -5.252, 18.483], [-7.062, -9.607, 18.82], [-2.662, -7.093, 18.798], [-3.918, -2.068, 18.805], [-3.286, -4.581, 18.824]]}}], "run_times": ["structure search with the learned potential PET-MAD, 3 runs (186 to 232 atoms): 866 to 1,219 s each on 16 vCPUs (Intel Xeon).", "r²SCAN relaxation in our DFT code, 2 runs (186 to 208 atoms): 329 to 1,844 s each on 16 vCPUs (AMD EPYC, Intel Xeon).", "r²SCAN single point in our DFT code, 2 runs (186 to 208 atoms): 434 to 898 s each on 16 vCPUs (AMD EPYC)."]}